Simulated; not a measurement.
{"formula": "CeAg2SnBr8", "space_group": "P2/m", "property": "orbital make-up of the electronic states", "method": {"name": "r²SCAN+rVV10, with Löwdin's projections of the states", "program": "our DFT code", "known_error": "In our tests on 61 crystals, our DFT code and VASP agreed within 0.05 eV on a centre and 1 point on a share nine times in ten, but another choice of orbitals often changes a share by 10 to 60% of itself, and typically moves a centre by 0.1 eV, or by 0.3 for an early metal's d and 0.7 for a metal's p."}, "notes": ["Our DFT code projects the states on free atoms' orbitals, made orthogonal by Löwdin's method, and our own script averages over energy, so counts and shares are approximate.", "A shell's centre is the mean energy of the middle 80% of its filled states, over all its element's atoms, and its marks are the means around their 10% and 90% points. Its count includes its share of the bonds, so a formally empty shell has one too.", "Energies are from the Fermi level, and states are counted down to −12 eV, or −17 for Ce 5d, Sn 5s, Sn 5p and Br 4p. A shell may have gaps between its marks, so its centre is a mean and needn't be a level. Weight in a distant band can pull a mark far out, and the centre too.", "Densities of states are of both spins, and are converged to about 5%, except beside narrow peaks and in dips. Those at the Fermi level are averaged over about 0.1 eV, so beside a steep edge they take in its tail.", "The rest of the states lies in shells that aren't named, such as most elements' outer s, or in no orbital, as between the atoms. Most metals' empty p shells aren't projected on, so their neighbours' counts and shares take in part of that weight.", "The d shell of Ce is wide enough to take in part of the neighbours' states, so its weight in the filled states and at the Fermi level can be too high.", "These states are calculated without spin–orbit coupling, which would split Br 4p, Ce 4f and Sn 5p.", "The remaining notes are on the crystal's structure and ground state.", "r²SCAN leaves the 4f electron of trivalent Ce at the Fermi level, which can make an insulator a metal. A partly filled 4f shell has several states in r²SCAN, and a calculation can end in one that is up to 0.1 eV per atom above the lowest.", "Without a U, r²SCAN+rVV10 can turn an insulating oxide or halide with moments into a metal.", "r²SCAN+rVV10 can give a metal moments that are too large, or that the real one lacks, and can choose the wrong order."], "caution": "The crystal's structure or ground state is in some doubt; see the notes after the results.", "values": {"filled_shells": {"Ag 4d": {"electrons_per_atom": 9.9, "centre_eV": -2.75, "lower_mark_eV": -4.0, "upper_mark_eV": -1.2}, "Ce 5d": {"electrons_per_atom": 1.7, "centre_eV": null, "lower_mark_eV": null, "upper_mark_eV": -1.5}, "Ce 4f": {"electrons_per_atom": 1.1, "centre_eV": -0.48, "lower_mark_eV": -2.6, "upper_mark_eV": 0.0}, "Sn 5s": {"electrons_per_atom": 1.7, "centre_eV": -5.78, "lower_mark_eV": -9.1, "upper_mark_eV": -0.2}, "Sn 5p": {"electrons_per_atom": 1.6, "centre_eV": null, "lower_mark_eV": null, "upper_mark_eV": -2.5}, "Br 4p": {"electrons_per_atom": 5.4, "centre_eV": -2.79, "lower_mark_eV": -4.3, "upper_mark_eV": -1.3}}, "states_at_the_fermi_level_per_eV_per_atom": 0.66, "mean_states_per_eV_per_atom_in_ranges_from_the_fermi_level": {"−1.5 to 0 eV": 0.56, "−0.3 to 0 eV": 0.44, "0 to 0.3 eV": 0.28, "0 to 1.5 eV": 0.23}, "shares_at_the_fermi_level_percent": {"Ce 4f": 62, "Br 4p": 21, "Sn 5s": 10, "Ag 4d": 4, "Ce 5d": 1, "the rest": 1}, "states_at_the_fermi_level_per_eV_per_atom_of_its_element": {"Ag 4d": 0.15, "Ce 5d": 0.11, "Ce 4f": 4.92, "Sn 5s": 0.77, "Sn 5p": 0.021, "Br 4p": 0.21}}, "structure": {"cell": {"a": 6.472, "b": 8.454, "c": 6.824, "beta": 93.1}, "sites": [["Ag", "2i", 0, 0.2558, 0], ["Ce", "1g", 0.5, 0, 0.5], ["Sn", "1h", 0.5, 0.5, 0.5], ["Br", "2m", 0.2361, 0, 0.1538], ["Br", "2n", 0.2302, 0.5, 0.168], ["Br", "4o", 0.2584, 0.2515, 0.6616]], "relaxed_in": "r²SCAN+rVV10", "starting_structure": "a calculated one from the Alexandria database"}, "ground_state": {"method": "r²SCAN+rVV10", "program": "our DFT code", "energy_above_hull_meV_per_atom": 74, "magnetic_order": "ferromagnetic", "kind_of_order_is_decided_in_this_method": false}, "notes_on_the_results": {"notes": ["Part of Ce 5d lies far down, among the s bands, which pull its lower mark down to −14.6 eV, and can pull its centre too, which comes out at −4.34 eV, so neither is given as a value.", "Part of Sn 5p lies far down, among the s bands, which pull its lower mark down to −15.0 eV, and can pull its centre too, which comes out at −5.45 eV, so neither is given as a value.", "Within 1.5 eV of the Fermi level the density of states, per eV and atom and averaged over about 0.1 eV, is highest (1.35) at the upper end of that range. Unaveraged, it is under 0.002, as in a gap or a very light band, from about +0.35 to +0.95 eV.", "The remaining notes are on the crystal's structure and ground state.", "The magnetic order is undecided, since the lowest states are too close to rank with confidence.", "The ground state's Fermi level lies about 0.3 eV below a gap of about 0.6 eV, with 1 hole between them for every 12 atoms."]}, "run_times": {"this_property": ["Our DFT code, r²SCAN+rVV10 single point with density of states (12 atoms, 150 k-points, 800-point k-mesh for the density of states, spin-polarised): 3.1 min on 16 vCPUs (Intel Xeon)."]}}